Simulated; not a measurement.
{"formula": "NaMgCoH6", "space_group": "F-43m", "property": "band gap", "method": {"name": "HSE06, without phonons or spin–orbit coupling, but for the values that name the coupling", "program": "dft", "known_error": "In our tests on eight compounds of Cr, Fe, Co or Ni without moments, HSE06's gap was always wider than the measured one, by 0.5 to 2.3 eV, about as much as it lay above plain r²SCAN's."}, "notes": ["If this gap lies between the filled and the empty d levels of Co, HSE06 may overstate it, since in pyrite it sets such levels over 1 eV farther apart than GW does (Zhang and Jiang, 2021, Front. Chem. 9, 747972).", "HSE06's band edges were sought on its k-mesh, at points where the ground state's bands lie at or near their edges, and where its own levels pointed to a narrower gap. So a place that symmetry doesn't fix is usually taken from those bands, and is only rough.", "Coordinates of k are in the reciprocal axes of the conventional cell."], "structure": {"cell": {"a": 6.561}, "sites": [["Na", "4a", 0, 0, 0], ["Mg", "4b", 0.5, 0.5, 0.5], ["Co", "4c", 0.25, 0.25, 0.25], ["H", "24g", 0.0189, 0.25, 0.25]], "relaxed_in": "r²SCAN", "starting_structure": "a calculated one, made by putting other elements into a structure from the Materials Project or the Crystallography Open Database and relaxing it with the learned potential PET-OMat"}, "values": {"band_gap_eV": 4.45, "gap_type": "indirect", "valence_top_at": "near k = (0.4, 0.4, 0)", "conduction_bottom_at": "X", "least_direct_gap_eV": 4.66, "least_direct_gap_at": "X", "band_gap_with_spin_orbit_eV": 4.41}, "ground_state": {"method": "r²SCAN", "program": "dft", "energy_above_hull_meV_per_atom": 0, "band_gap_eV": 2.73, "magnetic_order": "none"}, "notes_on_the_results": {"notes": ["The gap with spin–orbit coupling is HSE06's, less the 0.04 eV that the coupling takes from the gap in r²SCAN on this structure."]}, "run_times": {"this_property": ["HSE06 single point with band energies (9 atoms, 5×5×5 k-mesh, bands at 3 k-points): 10 s on 16 vCPUs (AMD EPYC).", "r²SCAN+SOC single point with band energies (9 atoms, 5×5×5 k-mesh, with a search for the band edges over many further k-points): 7 s on 16 vCPUs (AMD EPYC).", "Together these used 4.5 vCPU-minutes.", "Of these, the runs added for a study of the band edges with spin–orbit coupling (methods run: r²SCAN+SOC) used 1.9 vCPU-minutes.", "A calculation may also rest on runs that weren't added for it."]}}